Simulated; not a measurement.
{"material": "amorphous SiO₂/largely crystalline HfO₂ with an oxide layer of 75% Y and 25% Eu", "family": "dipole layers between amorphous silica and largely crystalline hafnia", "design": {"dopant": "Y", "codopant": "Eu", "share": 25}, "added_cations_1e14_per_cm2": {"Eu": 1.81, "Y": 5.44}, "method": "Learned potentials made this structure. NEP89 quenched the two films, and PET-MAD relaxed them, and then, with every mass set to 25 u, melted the middle of the stack at 5000 K, held it at 3200 K for 4.5 ps, cooled it to 1400 K in 9 ps and then to 100 K, and relaxed it. r²SCAN in VASP at 420 eV (PAW, Γ point, dipole correction) then relaxed it for up to 12 steps, towards 0.12 eV/Å. Atoms tagged 0 stayed where the potentials put them, and those tagged 2 moved as one body. A threshold shift is the vacuum step of a blank, which is the same stack with a layer of HfO₂, less this stack's. The learned potential is poor for open 4f shells, so it melted Y in place of Eu, and only the DFT relaxation tells the two apart. There Eu is trivalent, with its 4f electrons held in the core, so their levels are left out of the gap. Our DFT code has no PAW file of Eu, Gd or Yb with 4f in the core, so VASP calculated these cells. The undoped ones are our DFT code's.", "check_against_measurements": "This method missed its check: for six elements, differences between mean shifts were 0.32 V off, where 0.25 was allowed and predicting no change gives 0.44. That supports a large change's direction, and not its size. The other quantities are unchecked. No measured shift was compared for Eu. Measured with Y alone, in other stacks: −0.14 V for 0.1 nm of its oxide, and −0.22 V for 0.7 nm (Zheng et al., IEEE Transactions on Electron Devices, 2022).", "limits": "There is no silicon channel, gate metal or fixed charge, and the layer was put at the interface by hand. The potentials have no explicit long-range electrostatics. PET-MAD's energies favour large dipoles more than r²SCAN's do, so it probably exaggerates differences between layers. The slab's free faces can set its gap. The melt's height is fixed by an assumed volume for each oxide, which the added thickness mostly repeats.", "note": "This is one small glass. Its step scatters from glass to glass by 0.6 to 1.2 V, depending on the layer, so only the mean of many is a prediction. A state's shares are of its weight inside VASP's PAW spheres, and another division would give other shares.", "zero_of_the_shifts": "The blank only adds HfO₂ to HfO₂, which should shift nothing, yet its vacuum step lies 0.26 ± 0.05 V from that of the stack with no layer, for an unknown cause. So the zero of these shifts is unsure by about that much, and those from the blank were mostly more negative than the measured ones.", "threshold_shift_of_all_cells_V": {"mean": -0.601, "standard_error": 0.073, "cells": 128, "mean_from_the_stack_with_no_layer": -0.336}, "r2SCAN": {"vacuum_step_hafnia_less_silica_eV": -0.696, "slab_gap_eV": 4.154, "highest_filled_state_shares": {"Si": 0.0, "O": 0.9, "Hf": 0.07, "Y": 0.02, "Eu": 0.0}, "lowest_empty_state_shares": {"Si": 0.01, "O": 0.19, "Hf": 0.64, "Y": 0.12, "Eu": 0.05}, "threshold_shift_V": -1.325, "largest_force_left_eV_per_angstrom": 0.151, "dopants": {"Eu": {"effective_coordination_number": 5.26, "oxygen_bond_angstrom": 2.278, "share_of_its_oxygens_on_Si": 0.2, "share_of_its_oxygens_on_Hf": 0.6}, "Y": {"effective_coordination_number": 5.07, "oxygen_bond_angstrom": 2.255, "share_of_its_oxygens_on_Si": 0.26, "share_of_its_oxygens_on_Hf": 0.67}}, "Si_O_Si_bridges": 45, "oxygens_on_one_Si": 6, "O_O_bonds": 0}, "structure_from_the_learned_potentials": {"cell_angstrom": [10.5, 10.5, 29.0], "elements": "Si O O Si O O Si O O O O O O O O O O O Si Si O Si O O O O Si Si O O Si O O Si Si O Si O Si Si O O O O Si Si O O O O O O O Si Si O O O Si Si Si O O Si O O O Si O O O Si O Hf Hf O Hf O O O Hf O O Hf O O O O O O Hf Hf Hf O O O O Hf O Hf Hf O O Hf Hf O O Hf O Hf Hf O Hf O Hf O Hf O O O O O Hf O O Hf O O O Hf O O O O O O O O O O O Hf O Hf O O O O O Y Y Y Y O O O Y O Y O O Eu Eu O", "tags": "11011001011100100110111101100100010001010000011110010010001101101000101011122212211221222112121122221112122112222112111122112212112121122122111211111111111111111111", "positions_angstrom": [[5.551, 10.352, 10.814], [3.394, 6.782, 9.643], [6.627, 9.704, 5.293], [10.465, 5.688, 10.548], [5.162, 2.304, 13.698], [6.718, 4.893, 7.487], [4.509, 2.993, 8.2], [5.911, 2.866, 8.973], [7.6, 8.615, 7.584], [0.15, 1.002, 12.579], [4.896, 4.357, 11.499], [10.242, 6.653, 9.24], [5.556, 5.339, 5.149], [1.045, 4.351, 5.81], [4.276, 10.029, 9.833], [8.348, 3.036, 8.15], [1.243, 9.675, 5.424], [7.286, 4.699, 10.116], [2.356, 7.328, 10.774], [0.204, 8.68, 6.2], [5.097, 9.594, 12.192], [6.45, 2.027, 12.728], [2.58, 0.181, 11.887], [1.354, 8.469, 10.161], [4.457, 6.346, 7.269], [5.896, 1.338, 11.344], [3.471, 9.489, 12.643], [7.862, 9.688, 6.369], [9.864, 2.401, 6.113], [1.944, 2.698, 11.085], [4.021, 10.445, 8.309], [7.293, 3.114, 5.702], [2.915, 6.08, 5.176], [0.833, 2.834, 9.758], [3.371, 5.82, 8.332], [4.822, 3.277, 6.62], [7.117, 3.914, 8.73], [9.241, 9.066, 9.74], [1.555, 5.878, 6.066], [6.449, 4.594, 11.541], [3.652, 4.265, 8.749], [3.831, 10.454, 5.189], [1.917, 5.953, 7.647], [3.85, 1.557, 8.399], [6.113, 4.17, 6.148], [1.301, 1.121, 11.498], [7.378, 7.452, 10.219], [1.443, 6.023, 11.176], [6.807, 9.92, 9.901], [1.891, 1.73, 6.042], [5.171, 9.845, 7.328], [0.532, 1.227, 9.997], [8.015, 0.734, 6.858], [0.844, 2.901, 6.546], [7.959, 7.024, 11.697], [9.223, 9.119, 5.692], [2.683, 10.059, 7.474], [0.941, 3.118, 8.16], [0.049, 8.271, 9.231], [7.718, 8.745, 9.266], [2.395, 0.167, 5.987], [3.034, 8.032, 12.04], [7.634, 1.196, 13.47], [8.362, 2.306, 6.679], [6.397, 7.982, 15.229], [4.749, 7.971, 5.27], [0.517, 7.113, 5.808], [4.431, 6.442, 5.655], [6.889, 5.96, 12.374], [0.293, 8.938, 7.807], [10.414, 4.096, 10.246], [5.069, 9.499, 5.728], [1.817, 8.821, 17.821], [6.194, 2.054, 19.683], [0.809, 2.257, 19.697], [3.676, 9.119, 22.031], [4.793, 7.371, 22.32], [6.158, 0.368, 23.792], [9.807, 9.323, 18.06], [3.674, 5.624, 22.032], [4.791, 0.37, 22.317], [7.262, 0.322, 19.153], [4.853, 5.535, 18.066], [7.457, 9.113, 23.421], [3.676, 2.122, 22.03], [2.245, 3.85, 20.091], [8.926, 5.617, 22.032], [6.202, 2.114, 21.834], [8.601, 0.364, 23.843], [7.956, 5.683, 17.084], [9.096, 7.158, 17.953], [2.208, 9.118, 23.425], [1.719, 2.565, 16.12], [3.352, 3.871, 23.844], [1.829, 2.6, 14.166], [7.522, 3.586, 19.086], [8.601, 3.862, 23.842], [4.791, 3.872, 22.318], [8.606, 7.365, 23.849], [7.453, 2.113, 23.418], [6.051, 9.177, 19.661], [0.291, 0.331, 20.188], [1.051, 0.666, 15.943], [2.205, 2.12, 23.42], [3.626, 3.781, 18.587], [0.909, 3.87, 23.794], [8.928, 9.113, 22.031], [3.596, 7.253, 18.46], [5.131, 2.34, 18.03], [10.045, 7.365, 22.323], [10.041, 3.865, 22.318], [0.956, 9.108, 21.841], [7.456, 5.614, 23.421], [10.449, 3.42, 16.04], [0.835, 8.952, 19.644], [3.357, 7.372, 23.851], [0.425, 9.282, 16.391], [2.413, 5.485, 18.156], [3.556, 3.599, 16.365], [5.006, 0.388, 20.263], [6.204, 9.111, 21.837], [6.164, 7.365, 23.794], [4.096, 5.462, 15.722], [5.005, 3.792, 20.18], [6.159, 3.868, 23.792], [2.205, 5.62, 23.424], [9.74, 7.638, 16.069], [0.952, 2.114, 21.836], [10.224, 3.904, 20.218], [9.019, 3.82, 17.64], [6.204, 5.615, 21.836], [2.19, 7.379, 19.94], [0.954, 5.614, 21.838], [9.814, 2.061, 18.303], [3.247, 5.289, 14.043], [3.352, 0.371, 23.842], [8.925, 2.112, 22.028], [4.977, 7.364, 20.146], [0.914, 7.364, 23.799], [0.91, 0.37, 23.793], [7.434, 7.685, 19.009], [1.096, 5.529, 19.728], [7.935, 2.611, 16.367], [10.042, 0.364, 22.318], [2.173, 2.261, 18.171], [6.341, 0.268, 15.963], [7.218, 3.414, 12.369], [3.65, 7.299, 16.377], [8.134, 8.097, 12.869], [9.896, 1.725, 14.381], [3.338, 3.577, 12.832], [6.451, 5.59, 19.519], [7.488, 6.238, 14.935], [5.916, 4.824, 15.265], [9.341, 6.148, 11.606], [3.437, 9.575, 14.225], [7.51, 9.657, 14.248], [10.197, 5.488, 18.219], [8.363, 0.618, 17.355], [10.118, 7.385, 20.001], [9.239, 10.312, 15.419], [4.714, 9.183, 15.955], [5.802, 2.5, 15.89], [4.771, 8.975, 18.152]]}, "structure_after_r2SCAN": {"cell_angstrom": [10.5, 10.5, 29.0], "elements": "Si O O Si O O Si O O O O O O O O O O O Si Si O Si O O O O Si Si O O Si O O Si Si O Si O Si Si O O O O Si Si O O O O O O O Si Si O O O Si Si Si O O Si O O O Si O O O Si O Hf Hf O Hf O O O Hf O O Hf O O O O O O Hf Hf Hf O O O O Hf O Hf Hf O O Hf Hf O O Hf O Hf Hf O Hf O Hf O Hf O O O O O Hf O O Hf O O O Hf O O O O O O O O O O O Hf O Hf O O O O O Y Y Y Y O O O Y O Y O O Eu Eu O", "tags": "11011001011100100110111101100100010001010000011110010010001101101000101011122212211221222112121122221112122112222112111122112212112121122122111211111111111111111111", "positions_angstrom": [[5.441, 10.304, 10.793], [3.388, 6.776, 9.641], [6.627, 9.704, 5.293], [10.381, 5.658, 10.481], [4.911, 2.242, 13.488], [6.718, 4.893, 7.487], [4.509, 2.993, 8.2], [5.92, 2.857, 8.945], [7.6, 8.615, 7.584], [-0.096, 0.927, 12.49], [4.803, 4.365, 11.397], [10.159, 6.628, 9.174], [5.556, 5.339, 5.149], [1.045, 4.351, 5.81], [4.201, 9.938, 9.804], [8.348, 3.036, 8.15], [1.243, 9.675, 5.424], [7.262, 4.681, 10.121], [2.297, 7.268, 10.74], [0.204, 8.68, 6.2], [4.918, 9.66, 12.215], [6.24, 1.999, 12.582], [2.358, 0.124, 11.698], [1.285, 8.399, 10.141], [4.457, 6.346, 7.269], [5.745, 1.337, 11.171], [3.242, 9.51, 12.543], [7.862, 9.688, 6.369], [9.864, 2.401, 6.113], [1.757, 2.638, 11.003], [4.021, 10.445, 8.309], [7.293, 3.114, 5.702], [2.915, 6.08, 5.176], [0.656, 2.799, 9.715], [3.371, 5.82, 8.332], [4.822, 3.277, 6.62], [7.117, 3.914, 8.73], [9.191, 9.042, 9.735], [1.555, 5.878, 6.066], [6.352, 4.582, 11.501], [3.652, 4.265, 8.749], [3.831, 10.454, 5.189], [1.917, 5.953, 7.647], [3.85, 1.557, 8.399], [6.113, 4.17, 6.148], [1.064, 1.08, 11.432], [7.342, 7.358, 10.122], [1.386, 5.942, 11.073], [6.731, 9.818, 9.962], [1.891, 1.73, 6.042], [5.171, 9.845, 7.328], [0.28, 1.216, 9.931], [8.015, 0.734, 6.858], [0.844, 2.901, 6.546], [7.898, 6.981, 11.622], [9.223, 9.119, 5.692], [2.683, 10.059, 7.474], [0.941, 3.118, 8.16], [-0.011, 8.242, 9.207], [7.672, 8.706, 9.26], [2.395, 0.167, 5.987], [2.954, 7.996, 12.0], [7.37, 1.112, 13.321], [8.362, 2.306, 6.679], [6.076, 7.904, 15.003], [4.749, 7.971, 5.27], [0.517, 7.113, 5.808], [4.431, 6.442, 5.655], [6.823, 5.936, 12.326], [0.293, 8.938, 7.807], [10.254, 4.075, 10.185], [5.069, 9.499, 5.728], [1.435, 8.71, 17.502], [5.823, 1.903, 19.41], [0.5, 2.118, 19.399], [3.307, 8.979, 21.71], [4.424, 7.23, 21.999], [5.79, 0.228, 23.471], [9.461, 9.184, 17.786], [3.306, 5.484, 21.711], [4.422, 0.229, 21.996], [6.905, 0.19, 18.917], [4.528, 5.399, 17.767], [7.088, 8.973, 23.1], [3.307, 1.982, 21.709], [1.894, 3.723, 19.797], [8.558, 5.476, 21.711], [5.834, 1.974, 21.513], [8.232, 0.223, 23.522], [7.59, 5.543, 16.985], [8.753, 7.056, 17.74], [1.839, 8.978, 23.104], [1.451, 2.433, 15.844], [2.983, 3.731, 23.523], [1.689, 2.479, 13.925], [7.171, 3.374, 18.755], [8.232, 3.722, 23.521], [4.422, 3.732, 21.997], [8.237, 7.225, 23.528], [7.084, 1.973, 23.097], [5.7, 9.05, 19.4], [-0.042, 0.201, 19.876], [0.674, 0.562, 15.717], [1.837, 1.98, 23.099], [3.287, 3.65, 18.311], [0.541, 3.73, 23.473], [8.559, 8.973, 21.71], [3.265, 7.118, 18.212], [4.748, 2.181, 17.776], [9.676, 7.225, 22.002], [9.672, 3.725, 21.998], [0.588, 8.968, 21.52], [7.087, 5.474, 23.1], [10.21, 3.334, 15.8], [0.487, 8.837, 19.33], [2.988, 7.232, 23.53], [0.048, 9.165, 16.087], [2.102, 5.361, 17.895], [3.251, 3.526, 16.116], [4.63, 0.257, 19.966], [5.835, 8.971, 21.516], [5.795, 7.225, 23.473], [3.819, 5.387, 15.505], [4.664, 3.664, 19.88], [5.791, 3.728, 23.471], [1.836, 5.48, 23.103], [9.279, 7.51, 15.819], [0.584, 1.973, 21.515], [9.87, 3.768, 19.863], [8.758, 3.7, 17.433], [5.835, 5.475, 21.515], [1.826, 7.263, 19.632], [0.585, 5.474, 21.517], [9.522, 1.926, 18.03], [2.98, 5.262, 13.818], [2.983, 0.231, 23.521], [8.556, 1.972, 21.707], [4.637, 7.206, 19.853], [0.545, 7.224, 23.478], [0.541, 0.23, 23.472], [7.071, 7.61, 18.723], [0.763, 5.407, 19.428], [7.754, 2.512, 16.073], [9.673, 0.224, 21.998], [1.869, 2.128, 17.888], [6.104, 0.183, 15.802], [7.068, 3.38, 12.342], [3.34, 7.199, 16.153], [8.019, 8.11, 12.729], [9.508, 1.667, 14.246], [3.144, 3.554, 12.642], [6.133, 5.442, 19.194], [7.246, 6.2, 14.816], [5.647, 4.782, 15.039], [9.293, 6.134, 11.568], [3.034, 9.642, 14.099], [7.176, 9.57, 14.062], [9.91, 5.398, 17.904], [8.055, 0.495, 17.154], [9.767, 7.26, 19.702], [8.901, 10.193, 15.215], [4.381, 9.146, 15.781], [5.557, 2.464, 15.692], [4.36, 8.875, 17.964]]}, "run_times": ["melt and quench of 2 cells with the learned potential PET-MAD, 64 runs (164 atoms): 2,312 to 5,777 s each on 4 vCPUs (AMD EPYC, Intel Xeon).", "r²SCAN relaxation in VASP, 128 runs (164 atoms): 1,114 to 4,416 s each on 16 vCPUs (AMD EPYC, Intel Xeon).", "HSE06 single point in VASP, 4 runs (164 atoms): 1,417 to 2,151 s each on 16 vCPUs (AMD EPYC)."]}